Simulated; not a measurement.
{"material": "YGe on GaN(0001)", "family": "contacts to nitride semiconductors", "design": {"semiconductor": "GaN", "face": "(0001)", "contact": "YGe"}, "name": "YGe on GaN(0001)", "semiconductor": "GaN", "semiconductor_face": "(0001)", "contact": "YGe", "contact_structure": "CrB type", "contact_space_group": "Cmcm", "spin": "none, so any magnetic order is left out", "terminating_element": null, "segregated_element": null, "method": "Periodic cells of alternating semiconductor and contact, each with two interfaces and its own orientation of the contact, which takes the strain. The learned potential PET-MAD chose each cell's endings and arrangement. Our DFT code then relaxed all but the semiconductor's middle in r²SCAN (PAW, 480 eV). A barrier joins r²SCAN's Fermi level to the bulk's HSE06 band edges through the electrostatic potential in that middle, with spin–orbit coupling in the valence edge. It is the named face's, and the interface energy is the mean of that face's and the opposite one's. The interface energy is against the bulk semiconductor and the strained contact, whose strain energy is the learned potential's, at the chemical potentials given, which are in the middle of any range that is left free, and against the pure element for any added atoms. That with no reservoir has each cell at the potentials that favour it least, of those that the two crystals allow. A relaxation has settled once its forces are under 0.12 eV/Å and the next step promises under 0.03 eV, or once they are under 0.35 eV/Å and two steps have gained under 0.03 eV.", "check_against_measurements": {"summary": "This method failed its comparison with measurements on such contacts. Against published electron barriers of 13 contacts on GaN and AlN, it was 1.16 eV off (root mean square), though studies of n-type and p-type layers differ by more than that among themselves. Within one study, the difference between two contacts was 1.00 eV off, which is worse than the 0.42 eV of predicting none. AlGaN₂, BN, most compounds and interface energies are unchecked. That comparison came before the search was made to favour stoichiometric faces, and a rerun of most of its cases was still worse than predicting none. The calculated gaps of GaN and AlN are 3.15 and 5.61 eV, against a measured 3.43 (Liu et al., MRS Proceedings) and 6.02 (Physical Review B 82, 075208, 2010). So these values are this method's, and aren't known to be a real contact's.", "properties": {}}, "notes": ["on this polar face the barrier is rough, as the potential's slope in the semiconductor's middle is followed in a straight line to the face", "every interface is clean and at 0 K; the search lets the outer 3 to 4 Å of each crystal mix, which for a reactive metal can take up most or all of the contact, as that may be only 11 Å thick", "the search is short and can miss the lowest arrangement, and the barriers have no image lowering or band bending", "the k-mesh is shifted to leave out the zone's centre, so states at a band's very edge aren't sampled; a negative barrier means that the Fermi level lies in the band, and its size is rough", "VASP supplied the band edges' small steps from the k-mesh to the true extrema, and the spin–orbit shift", "in choosing the cells, any more or less N than a stoichiometric face has was priced at whichever end of the semiconductor's range of chemical potentials favours it least", "the search could add or remove outer atoms, so the element that meets the contact needn't be the one that usually ends this face"], "caution": "Some of these results are doubtful; see the notes after them.", "electron_barrier_eV": 0.99, "hole_barrier_eV": 2.16, "hse06_band_gap_eV": 3.15, "interface_energy_J_per_m2": 1.04, "interface_energy_with_no_reservoir_J_per_m2": 1.78, "values_are": "means over the cells", "cells_without_a_result": 0, "barrier_standard_error_eV": 0.21, "barrier_standard_error_is": "from these cells' scatter", "chemical_potentials_against_the_elements_eV": {"Ga": -0.65, "N": -0.65, "Y": -1.0, "Ge": -1.0}, "cells": [{"contact_face": "(001)", "contact_strains_percent": [3.0, -0.8], "area_angstrom2": 70.4, "formula": "Ga64Ge18N69Y22", "electron_barrier_eV": 1.1, "hole_barrier_eV": 2.05, "interface_energy_J_per_m2": 0.93, "rough_electron_barrier_at_the_opposite_face_eV": 0.97, "depth_of_the_deepest_atom_whose_bonding_differs_from_the_bulks_angstrom": 5.2, "k_mesh": [4, 4, 1], "largest_force_eV_per_angstrom": 0.068, "relaxation_settled": true, "thickest_mixed_layer_angstrom": 2.0, "contact_atoms": 40, "contact_atoms_over_3.6_angstrom_from_the_semiconductors": 23, "structure_from_the_learned_potential": {"lattice_angstrom": [[-1.594, 8.284, 0.0], [-7.971, -2.761, 0.0], [0.583, -2.61, 35.809]], "species": ["Y", "Y", "Y", "Ge", "Ge", "Ge", "Ge", "Y", "Y", "Y", "N", "N", "N", "N", "N", "N", "N", "N", "Ga", "Ga", "Ga", "Ga", "Ga", "Ga", "Ga", "Ga", "N", "N", "N", "N", "N", "N", "N", "N", "Ga", "Ga", "Ga", "Ga", "Ga", "Ga", "Ga", "Ga", "N", "N", "N", "N", "N", "N", "N", "N", "Ga", "Ga", "Ga", "Ga", "Ga", "Ga", "Ga", "Ga", "N", "N", "N", "N", "N", "N", "N", "N", "Ga", "Ga", "Ga", "Ga", "Ga", "Ga", "Ga", "Ga", "N", "N", "N", "N", "N", "N", "N", "N", "Ga", "Ga", "Ga", "Ga", "Ga", "Ga", "Ga", "Ga", "N", "N", "N", "N", "N", "N", "N", "N", "Ga", "Ga", "Ga", "Ga", "Ga", "Ga", "Ga", "Ga", "N", "N", "N", "N", "N", "N", "N", "N", "Ga", "Ga", "Ga", "Ga", "Ga", "Ga", "Ga", "Ga", "Ga", "Ga", "Ga", "N", "N", "Ga", "N", "N", "N", "Ga", "N", "N", "Ga", "N", "Ga", "Ga", "Y", "N", "N", "Y", "N", "Y", "Ge", "Ge", "Y", "N", "N", "Y", "Y", "Y", "Ge", "Ge", "Ge", "Y", "Y", "Y", "Ge", "Ge", "Ge", "Ge", "Ge", "Ge", "Y", "Y", "Y", "Y", "Y", "Y", "Ge", "Ge", "Ge"], "cartesian_positions_angstrom": [[-1.602, 0.343, -14.623], [-7.474, 1.224, -14.613], [-5.415, 4.968, -14.495], [-4.79, -0.396, -14.551], [-8.432, 4.358, -14.556], [-2.872, 3.499, -14.376], [-1.254, 2.571, -12.645], [-4.16, 1.396, -12.404], [-1.694, 5.679, -12.402], [-6.41, -1.822, -12.324], [-6.421, 5.55, -10.841], [-6.332, -0.046, -10.806], [-9.501, 5.508, -10.805], [-3.202, 0.104, -10.728], [-8.066, 2.726, -10.73], [-4.775, 2.726, -10.714], [-3.152, 5.538, -10.714], [-1.593, 2.762, -10.66], [-4.801, 4.616, -10.219], [-6.434, 1.822, -10.141], [-3.198, 7.427, -10.137], [-4.711, -0.916, -10.042], [-7.936, 4.543, -10.04], [-7.955, -0.928, -10.014], [-3.17, 1.876, -9.88], [-1.613, 4.572, -9.882], [-4.792, 4.61, -8.19], [-6.387, 1.832, -8.157], [-3.184, 7.38, -8.155], [-4.767, -0.92, -8.111], [-7.962, 4.592, -8.11], [-7.964, -0.922, -8.094], [-1.6, 4.588, -8.005], [-3.178, 1.857, -8.004], [-4.815, 2.792, -7.48], [-3.229, 5.538, -7.48], [-6.362, 5.517, -7.48], [-6.358, 0.01, -7.468], [-1.591, 8.266, -7.467], [-3.173, -0.014, -7.442], [-7.949, 2.758, -7.443], [-1.572, 2.751, -7.381], [-6.372, 0.001, -5.521], [-7.966, 2.761, -5.506], [-3.185, -0.004, -5.505], [-4.791, 2.768, -5.525], [-6.375, 5.523, -5.527], [0.002, -0.004, -5.52], [-1.586, 2.758, -5.467], [-3.198, 5.528, -5.525], [-7.958, -0.927, -4.859], [-1.598, 4.613, -4.866], [-4.78, -0.924, -4.869], [-6.373, 1.84, -4.864], [-7.965, 4.604, -4.869], [-3.185, 7.363, -4.864], [-3.198, 1.842, -4.866], [-4.784, 4.605, -4.867], [-7.971, -0.92, -2.917], [-1.594, 4.602, -2.917], [-4.783, -0.92, -2.917], [-6.377, 1.841, -2.917], [-7.971, 4.602, -2.917], [-3.188, 7.363, -2.917], [-3.188, 1.841, -2.917], [-4.783, 4.602, -2.917], [-6.377, 0.0, -2.277], [-7.971, 2.761, -2.277], [-3.188, 0.0, -2.277], [-4.783, 2.761, -2.277], [-6.377, 5.522, -2.277], [0.0, 0.0, -2.277], [-1.594, 2.761, -2.277], [-3.188, 5.522, -2.277], [-6.377, 0.0, -0.32], [-7.971, 2.761, -0.32], [-3.188, 0.0, -0.32], [-4.783, 2.761, -0.32], [-6.377, 5.522, -0.32], [0.0, 0.0, -0.32], [-1.594, 2.761, -0.32], [-3.188, 5.522, -0.32], [-7.971, -0.92, 0.32], [-1.594, 4.602, 0.32], [-4.783, -0.92, 0.32], [-6.377, 1.841, 0.32], [-7.971, 4.602, 0.32], [-3.188, 7.363, 0.32], [-3.188, 1.841, 0.32], [-4.783, 4.602, 0.32], [-7.971, -0.92, 2.277], [-1.594, 4.602, 2.277], [-4.783, -0.92, 2.277], [-6.377, 1.841, 2.277], [-7.971, 4.602, 2.277], [-3.188, 7.363, 2.277], [-3.188, 1.841, 2.277], [-4.783, 4.602, 2.277], [-6.377, 0.0, 2.917], [-7.971, 2.761, 2.917], [-3.188, 0.0, 2.917], [-4.783, 2.761, 2.917], [-6.377, 5.522, 2.917], [0.0, 0.0, 2.917], [-1.594, 2.761, 2.917], [-3.188, 5.522, 2.917], [-6.418, 0.024, 4.827], [-7.977, 2.774, 4.923], [-3.158, -0.011, 4.868], [-4.782, 2.778, 4.893], [-6.389, 5.519, 4.883], [0.007, -0.034, 4.904], [-1.594, 2.764, 4.88], [-3.185, 5.512, 4.883], [-7.986, -0.948, 5.464], [-1.603, 4.599, 5.543], [-4.787, -0.909, 5.494], [-6.375, 1.854, 5.501], [-7.957, 4.608, 5.591], [-3.174, 7.327, 5.535], [-3.185, 1.839, 5.464], [-4.787, 4.634, 5.531], [-4.694, 2.795, 8.097], [-6.01, -0.295, 7.486], [-1.506, 2.654, 8.146], [-6.288, 1.72, 7.516], [-7.854, -0.997, 7.454], [-3.292, -0.069, 7.88], [-4.784, 4.668, 7.483], [-3.145, 1.791, 7.432], [-3.226, 7.296, 7.566], [-1.628, 8.258, 8.261], [-1.616, 4.55, 7.512], [-4.743, -0.739, 9.012], [-7.961, 2.617, 8.181], [-7.952, 4.56, 7.635], [-6.349, 5.402, 8.4], [-3.174, 5.45, 8.332], [-6.009, 0.992, 10.11], [-7.927, 2.141, 10.047], [-6.082, 5.014, 10.22], [-1.549, 3.673, 10.926], [-3.247, 5.101, 10.353], [-7.566, 3.92, 11.398], [-4.664, 3.774, 10.548], [-0.826, 0.484, 10.858], [-3.741, -1.263, 11.062], [-5.343, 0.132, 12.051], [-9.237, 5.112, 12.169], [-2.657, 6.358, 13.032], [-6.963, -1.172, 13.055], [-4.982, 2.085, 13.183], [-5.7, 5.261, 13.415], [-8.143, 1.818, 13.416], [-2.241, 0.932, 13.266], [-3.833, -0.714, 15.196], [-1.729, 3.023, 15.273], [-7.516, 3.963, 15.294], [-6.576, 0.882, 15.379], [-4.35, 4.542, 15.342], [-0.718, 0.042, 15.295], [-8.092, 1.786, 17.284], [-5.924, 5.473, 17.268], [-2.262, 0.852, 17.242], [-2.743, 6.092, 17.308], [-7.008, -1.303, 17.311], [-4.857, 2.36, 17.298], [-3.748, -0.734, 19.328], [-1.613, 2.961, 19.33], [-7.461, 3.891, 19.249], [-6.332, 0.794, 19.318], [-4.222, 4.438, 19.314], [-0.494, -0.14, 19.328]]}, "structure_relaxed_in_r2scan": {"lattice_angstrom": [[-1.594, 8.284, 0.0], [-7.971, -2.761, 0.0], [0.644, -2.598, 35.8]], "species": ["Y", "Y", "Y", "Ge", "Ge", "Ge", "Ge", "Y", "Y", "Y", "N", "N", "N", "N", "N", "N", "N", "N", "Ga", "Ga", "Ga", "Ga", "Ga", "Ga", "Ga", "Ga", "N", "N", "N", "N", "N", "N", "N", "N", "Ga", "Ga", "Ga", "Ga", "Ga", "Ga", "Ga", "Ga", "N", "N", "N", "N", "N", "N", "N", "N", "Ga", "Ga", "Ga", "Ga", "Ga", "Ga", "Ga", "Ga", "N", "N", "N", "N", "N", "N", "N", "N", "Ga", "Ga", "Ga", "Ga", "Ga", "Ga", "Ga", "Ga", "N", "N", "N", "N", "N", "N", "N", "N", "Ga", "Ga", "Ga", "Ga", "Ga", "Ga", "Ga", "Ga", "N", "N", "N", "N", "N", "N", "N", "N", "Ga", "Ga", "Ga", "Ga", "Ga", "Ga", "Ga", "Ga", "N", "N", "N", "N", "N", "N", "N", "N", "Ga", "Ga", "Ga", "Ga", "Ga", "Ga", "Ga", "Ga", "Ga", "Ga", "Ga", "N", "N", "Ga", "N", "N", "N", "Ga", "N", "N", "Ga", "N", "Ga", "Ga", "Y", "N", "N", "Y", "N", "Y", "Ge", "Ge", "Y", "N", "N", "Y", "Y", "Y", "Ge", "Ge", "Ge", "Y", "Y", "Y", "Ge", "Ge", "Ge", "Ge", "Ge", "Ge", "Y", "Y", "Y", "Y", "Y", "Y", "Ge", "Ge", "Ge"], "cartesian_positions_angstrom": [[-1.625, 0.347, -14.649], [-7.492, 1.253, -14.635], [-5.442, 4.98, -14.524], [-4.772, -0.382, -14.541], [-8.435, 4.337, -14.544], [-2.93, 3.536, -14.327], [-1.236, 2.567, -12.653], [-4.148, 1.403, -12.419], [-1.693, 5.672, -12.412], [-6.413, -1.818, -12.346], [-6.427, 5.552, -10.822], [-6.331, -0.05, -10.788], [-9.499, 5.505, -10.79], [-3.197, 0.103, -10.715], [-8.065, 2.719, -10.714], [-4.779, 2.725, -10.701], [-3.155, 5.538, -10.701], [-1.596, 2.762, -10.666], [-4.806, 4.616, -10.231], [-6.433, 1.82, -10.148], [-3.2, 7.423, -10.146], [-4.712, -0.917, -10.046], [-7.937, 4.54, -10.045], [-7.954, -0.931, -10.024], [-3.172, 1.873, -9.887], [-1.614, 4.571, -9.889], [-4.794, 4.609, -8.179], [-6.39, 1.83, -8.143], [-3.185, 7.38, -8.142], [-4.77, -0.92, -8.098], [-7.965, 4.592, -8.097], [-7.967, -0.923, -8.091], [-1.603, 4.588, -8.002], [-3.18, 1.856, -8.001], [-4.817, 2.79, -7.487], [-3.23, 5.538, -7.487], [-6.364, 5.516, -7.482], [-6.361, 0.008, -7.472], [-1.593, 8.266, -7.471], [-3.176, -0.014, -7.447], [-7.952, 2.757, -7.448], [-1.576, 2.751, -7.388], [-6.374, 0.001, -5.515], [-7.968, 2.761, -5.501], [-3.186, -0.002, -5.5], [-4.792, 2.768, -5.521], [-6.375, 5.522, -5.52], [0.001, -0.003, -5.514], [-1.587, 2.757, -5.466], [-3.198, 5.527, -5.521], [-7.96, -0.927, -4.862], [-1.6, 4.612, -4.87], [-4.782, -0.925, -4.873], [-6.375, 1.84, -4.868], [-7.967, 4.604, -4.873], [-3.187, 7.362, -4.868], [-3.2, 1.841, -4.87], [-4.786, 4.604, -4.872], [-7.971, -0.92, -2.917], [-1.594, 4.602, -2.917], [-4.783, -0.92, -2.917], [-6.377, 1.841, -2.917], [-7.971, 4.602, -2.917], [-3.188, 7.363, -2.917], [-3.188, 1.841, -2.917], [-4.783, 4.602, -2.917], [-6.377, 0.0, -2.277], [-7.971, 2.761, -2.277], [-3.188, 0.0, -2.277], [-4.783, 2.761, -2.277], [-6.377, 5.522, -2.277], [0.0, 0.0, -2.277], [-1.594, 2.761, -2.277], [-3.188, 5.522, -2.277], [-6.377, 0.0, -0.32], [-7.971, 2.761, -0.32], [-3.188, 0.0, -0.32], [-4.783, 2.761, -0.32], [-6.377, 5.522, -0.32], [0.0, 0.0, -0.32], [-1.594, 2.761, -0.32], [-3.188, 5.522, -0.32], [-7.971, -0.92, 0.32], [-1.594, 4.602, 0.32], [-4.783, -0.92, 0.32], [-6.377, 1.841, 0.32], [-7.971, 4.602, 0.32], [-3.188, 7.363, 0.32], [-3.188, 1.841, 0.32], [-4.783, 4.602, 0.32], [-7.971, -0.92, 2.277], [-1.594, 4.602, 2.277], [-4.783, -0.92, 2.277], [-6.377, 1.841, 2.277], [-7.971, 4.602, 2.277], [-3.188, 7.363, 2.277], [-3.188, 1.841, 2.277], [-4.783, 4.602, 2.277], [-6.377, 0.0, 2.917], [-7.971, 2.761, 2.917], [-3.188, 0.0, 2.917], [-4.783, 2.761, 2.917], [-6.377, 5.522, 2.917], [0.0, 0.0, 2.917], [-1.594, 2.761, 2.917], [-3.188, 5.522, 2.917], [-6.427, 0.031, 4.81], [-7.973, 2.777, 4.905], [-3.164, -0.016, 4.872], [-4.777, 2.777, 4.88], [-6.381, 5.517, 4.871], [0.008, -0.028, 4.894], [-1.594, 2.762, 4.869], [-3.179, 5.519, 4.874], [-7.984, -0.944, 5.48], [-1.598, 4.598, 5.541], [-4.799, -0.917, 5.489], [-6.372, 1.856, 5.501], [-7.954, 4.608, 5.592], [-3.169, 7.334, 5.554], [-3.182, 1.837, 5.479], [-4.777, 4.632, 5.53], [-4.696, 2.797, 8.115], [-5.974, -0.285, 7.481], [-1.476, 2.684, 8.17], [-6.273, 1.727, 7.499], [-7.831, -0.98, 7.449], [-3.147, 0.014, 8.034], [-4.763, 4.668, 7.473], [-3.126, 1.819, 7.428], [-3.173, 7.31, 7.568], [-1.551, 8.271, 8.295], [-1.591, 4.567, 7.491], [-4.68, -0.71, 8.987], [-7.939, 2.63, 8.178], [-7.914, 4.561, 7.598], [-6.322, 5.428, 8.382], [-3.15, 5.45, 8.317], [-6.065, 0.936, 10.127], [-7.929, 2.169, 10.045], [-6.081, 5.033, 10.206], [-1.548, 3.69, 10.941], [-3.244, 5.105, 10.328], [-7.55, 3.936, 11.385], [-4.672, 3.785, 10.525], [-0.595, 0.673, 10.703], [-3.689, -1.264, 11.045], [-5.276, 0.106, 12.034], [-9.236, 5.124, 12.156], [-2.632, 6.407, 13.053], [-6.916, -1.162, 13.036], [-4.944, 2.054, 13.169], [-5.682, 5.302, 13.407], [-8.087, 1.816, 13.424], [-2.231, 0.92, 13.276], [-3.811, -0.711, 15.238], [-1.733, 3.056, 15.255], [-7.487, 4.009, 15.285], [-6.608, 0.953, 15.367], [-4.327, 4.552, 15.297], [-0.726, 0.104, 15.301], [-8.124, 1.837, 17.292], [-5.951, 5.536, 17.29], [-2.234, 0.886, 17.264], [-2.739, 6.13, 17.305], [-6.986, -1.254, 17.298], [-4.856, 2.406, 17.29], [-3.714, -0.697, 19.341], [-1.587, 2.988, 19.333], [-7.422, 3.911, 19.275], [-6.311, 0.84, 19.275], [-4.205, 4.465, 19.282], [-0.464, -0.108, 19.291]]}}, {"contact_face": "(111)", "contact_strains_percent": [0.6, -5.5], "area_angstrom2": 61.6, "formula": "Ga56Ge18N60Y20", "electron_barrier_eV": 1.29, "hole_barrier_eV": 1.86, "interface_energy_J_per_m2": 0.91, "rough_electron_barrier_at_the_opposite_face_eV": 0.56, "depth_of_the_deepest_atom_whose_bonding_differs_from_the_bulks_angstrom": 5.2, "k_mesh": [6, 2, 1], "largest_force_eV_per_angstrom": 0.11, "relaxation_settled": true, "thickest_mixed_layer_angstrom": 1.1, "contact_atoms": 38, "contact_atoms_over_3.6_angstrom_from_the_semiconductors": 22, "structure_from_the_learned_potential": {"lattice_angstrom": [[0.0, 5.523, 0.0], [-11.159, -2.761, 0.0], [-4.034, -0.265, 35.848]], "species": ["Y", "Ge", "Y", "Ge", "Ge", "Ge", "N", "Y", "Y", "Y", "Y", "N", "N", "N", "N", "N", "N", "N", "Ga", "Ga", "Ga", "Ga", "Ga", "Ga", "Ga", "N", "N", "N", "N", "N", "N", "N", "Ga", "Ga", "Ga", "Ga", "Ga", "Ga", "Ga", "N", "N", "N", "N", "N", "N", "N", "Ga", "Ga", "Ga", "Ga", "Ga", "Ga", "Ga", "N", "N", "N", "N", "N", "N", "N", "Ga", "Ga", "Ga", "Ga", "Ga", "Ga", "Ga", "N", "N", "N", "N", "N", "N", "N", "Ga", "Ga", "Ga", "Ga", "Ga", "Ga", "Ga", "N", "N", "N", "N", "N", "N", "N", "Ga", "Ga", "Ga", "Ga", "Ga", "Ga", "Ga", "N", "N", "N", "N", "N", "N", "N", "Ga", "Ga", "Ga", "Ga", "Ga", "Ga", "Ga", "Ga", "N", "N", "N", "N", "N", "Ga", "Ga", "Ga", "Ga", "Ga", "N", "Ga", "N", "N", "N", "N", "Y", "Y", "Ge", "Ge", "Y", "Y", "Ge", "Ge", "Ge", "Ge", "Y", "Y", "Y", "Y", "Ge", "Ge", "Ge", "Ge", "Y", "Y", "Y", "Y", "Ge", "Ge", "Ge", "Ge", "Y", "Y"], "cartesian_positions_angstrom": [[-7.43, 2.388, -15.736], [-2.574, 0.978, -15.449], [-1.811, 3.759, -15.476], [-8.077, -0.355, -15.347], [-4.778, 2.702, -14.385], [-9.324, -1.85, -13.788], [-1.065, 4.147, -13.387], [-10.01, 0.893, -12.993], [-1.007, 0.741, -12.675], [-6.709, -1.762, -12.314], [-3.038, 3.659, -12.265], [0.018, 0.037, -10.741], [-3.111, -0.085, -10.819], [-9.604, 0.118, -10.757], [-1.643, 2.671, -10.76], [-6.4, -0.064, -10.767], [-7.912, 2.819, -10.691], [-4.793, 2.786, -10.817], [-6.357, 1.773, -10.085], [-9.524, 1.932, -10.049], [-11.125, -0.866, -10.042], [-1.497, 4.569, -9.992], [-4.802, -0.915, -10.018], [-3.224, 1.727, -10.054], [-8.063, -0.828, -9.997], [-11.157, -0.909, -8.107], [-9.557, 1.866, -8.104], [-6.366, 1.83, -8.132], [-1.578, 4.588, -8.087], [-4.775, -0.923, -8.102], [-3.2, 1.811, -8.125], [-7.988, -0.895, -8.079], [-4.785, 2.747, -7.464], [-7.956, 2.77, -7.467], [-11.142, -2.747, -7.446], [-1.602, 2.741, -7.456], [-9.576, 0.031, -7.438], [-6.377, 0.006, -7.449], [-3.182, -0.016, -7.442], [-9.568, 0.007, -5.502], [-6.373, 0.001, -5.512], [-7.964, 2.764, -5.52], [-3.186, -0.004, -5.51], [-4.78, 2.759, -5.522], [0.002, 0.004, -5.509], [-1.599, 2.757, -5.517], [-0.001, 1.844, -4.86], [-7.97, -0.919, -4.866], [-9.559, 1.849, -4.862], [-4.782, -0.924, -4.864], [-6.375, 1.842, -4.864], [-1.59, 4.599, -4.864], [-3.19, 1.839, -4.862], [0.0, 1.841, -2.917], [-7.971, -0.92, -2.917], [-9.565, 1.841, -2.917], [-4.783, -0.92, -2.917], [-6.377, 1.841, -2.917], [-1.594, 4.602, -2.917], [-3.188, 1.841, -2.917], [-9.565, 0.0, -2.277], [-6.377, 0.0, -2.277], [-7.971, 2.761, -2.277], [-3.188, 0.0, -2.277], [-4.783, 2.761, -2.277], [0.0, 0.0, -2.277], [-1.594, 2.761, -2.277], [-9.565, 0.0, -0.32], [-6.377, 0.0, -0.32], [-7.971, 2.761, -0.32], [-3.188, 0.0, -0.32], [-4.783, 2.761, -0.32], [0.0, 0.0, -0.32], [-1.594, 2.761, -0.32], [0.0, 1.841, 0.32], [-7.971, -0.92, 0.32], [-9.565, 1.841, 0.32], [-4.783, -0.92, 0.32], [-6.377, 1.841, 0.32], [-1.594, 4.602, 0.32], [-3.188, 1.841, 0.32], [0.0, 1.841, 2.277], [-7.971, -0.92, 2.277], [-9.565, 1.841, 2.277], [-4.783, -0.92, 2.277], [-6.377, 1.841, 2.277], [-1.594, 4.602, 2.277], [-3.188, 1.841, 2.277], [-9.565, 0.0, 2.917], [-6.377, 0.0, 2.917], [-7.971, 2.761, 2.917], [-3.188, 0.0, 2.917], [-4.783, 2.761, 2.917], [0.0, 0.0, 2.917], [-1.594, 2.761, 2.917], [-9.572, 0.027, 4.891], [-6.35, 0.002, 4.93], [-7.974, 2.774, 4.933], [-3.184, -0.021, 4.877], [-4.783, 2.771, 4.92], [-0.023, 0.003, 4.87], [-1.595, 2.717, 4.804], [-0.018, 1.838, 5.477], [-7.98, -0.873, 5.491], [-9.62, 1.872, 5.496], [-4.732, -0.915, 5.584], [-6.362, 1.846, 5.518], [-1.601, 4.553, 5.56], [-3.164, 1.811, 5.468], [-4.676, 2.702, 8.121], [-3.08, 1.925, 7.418], [-0.078, 2.007, 7.443], [-8.032, -0.838, 7.485], [-4.692, -0.892, 7.633], [-9.679, 1.986, 7.521], [-1.62, 3.28, 7.635], [-8.02, 2.827, 7.857], [-0.048, 0.3, 8.306], [-9.649, 0.128, 8.118], [-6.391, -0.05, 8.184], [-6.392, 1.86, 7.604], [-3.248, 0.268, 8.439], [-1.628, 4.823, 9.003], [-9.889, 0.259, 10.008], [-4.236, 1.576, 9.877], [-6.512, -0.562, 10.022], [-5.829, 3.104, 11.093], [-0.356, 4.318, 10.897], [-10.738, -1.286, 10.709], [-5.249, 0.389, 11.052], [-8.176, 0.257, 11.467], [-2.59, 1.675, 11.591], [-8.787, 3.03, 11.936], [-3.272, 4.419, 11.925], [-10.116, 1.724, 13.658], [-4.544, 3.165, 13.75], [-10.725, -1.03, 13.895], [-5.152, 0.408, 13.952], [-1.827, 4.563, 14.499], [-7.408, 3.194, 14.534], [-8.032, 0.434, 14.674], [-2.412, 1.806, 14.663], [-9.349, -0.844, 16.556], [-3.77, 0.555, 16.544], [-4.373, 3.32, 16.717], [-10.004, 1.918, 16.653], [-1.054, 1.966, 17.356], [-6.633, 0.634, 17.343], [-7.235, 3.435, 17.493], [-1.689, 4.735, 17.503], [-8.58, 2.07, 19.098], [-2.956, 3.44, 19.335], [-3.638, 0.7, 19.512], [-9.197, -0.644, 19.651]]}, "structure_relaxed_in_r2scan": {"lattice_angstrom": [[0.0, 5.523, 0.0], [-11.159, -2.761, 0.0], [-4.154, -0.113, 35.758]], "species": ["Y", "Ge", "Y", "Ge", "Ge", "Ge", "N", "Y", "Y", "Y", "Y", "N", "N", "N", "N", "N", "N", "N", "Ga", "Ga", "Ga", "Ga", "Ga", "Ga", "Ga", "N", "N", "N", "N", "N", "N", "N", "Ga", "Ga", "Ga", "Ga", "Ga", "Ga", "Ga", "N", "N", "N", "N", "N", "N", "N", "Ga", "Ga", "Ga", "Ga", "Ga", "Ga", "Ga", "N", "N", "N", "N", "N", "N", "N", "Ga", "Ga", "Ga", "Ga", "Ga", "Ga", "Ga", "N", "N", "N", "N", "N", "N", "N", "Ga", "Ga", "Ga", "Ga", "Ga", "Ga", "Ga", "N", "N", "N", "N", "N", "N", "N", "Ga", "Ga", "Ga", "Ga", "Ga", "Ga", "Ga", "N", "N", "N", "N", "N", "N", "N", "Ga", "Ga", "Ga", "Ga", "Ga", "Ga", "Ga", "Ga", "N", "N", "N", "N", "N", "Ga", "Ga", "Ga", "Ga", "Ga", "N", "Ga", "N", "N", "N", "N", "Y", "Y", "Ge", "Ge", "Y", "Y", "Ge", "Ge", "Ge", "Ge", "Y", "Y", "Y", "Y", "Ge", "Ge", "Ge", "Ge", "Y", "Y", "Y", "Y", "Ge", "Ge", "Ge", "Ge", "Y", "Y"], "cartesian_positions_angstrom": [[-7.441, 2.322, -15.691], [-2.513, 0.905, -15.485], [-1.826, 3.687, -15.474], [-8.11, -0.407, -15.326], [-4.897, 2.675, -14.292], [-9.376, -1.89, -13.768], [-1.111, 4.108, -13.371], [-10.079, 0.867, -13.013], [-1.058, 0.701, -12.72], [-6.771, -1.68, -12.36], [-3.073, 3.643, -12.26], [0.01, 0.027, -10.749], [-3.122, -0.087, -10.804], [-9.602, 0.105, -10.752], [-1.653, 2.663, -10.736], [-6.405, -0.049, -10.738], [-7.918, 2.833, -10.689], [-4.783, 2.789, -10.763], [-6.364, 1.793, -10.108], [-9.524, 1.927, -10.081], [-11.13, -0.884, -10.067], [-1.503, 4.562, -10.008], [-4.81, -0.913, -10.014], [-3.227, 1.725, -10.044], [-8.065, -0.834, -9.991], [-11.158, -0.913, -8.106], [-9.56, 1.865, -8.107], [-6.371, 1.833, -8.123], [-1.583, 4.586, -8.083], [-4.778, -0.922, -8.081], [-3.201, 1.808, -8.102], [-7.988, -0.897, -8.063], [-4.791, 2.746, -7.467], [-7.961, 2.766, -7.474], [-11.143, -2.751, -7.457], [-1.6, 2.738, -7.464], [-9.58, 0.03, -7.448], [-6.38, 0.011, -7.452], [-3.183, -0.019, -7.439], [-9.571, 0.008, -5.501], [-6.376, 0.0, -5.504], [-7.966, 2.763, -5.515], [-3.185, -0.006, -5.499], [-4.783, 2.759, -5.514], [0.0, 0.003, -5.508], [-1.598, 2.755, -5.514], [-0.001, 1.842, -4.864], [-7.974, -0.92, -4.87], [-9.561, 1.848, -4.866], [-4.784, -0.924, -4.866], [-6.378, 1.842, -4.866], [-1.589, 4.597, -4.866], [-3.191, 1.839, -4.865], [0.0, 1.841, -2.917], [-7.971, -0.92, -2.917], [-9.565, 1.841, -2.917], [-4.783, -0.92, -2.917], [-6.377, 1.841, -2.917], [-1.594, 4.602, -2.917], [-3.188, 1.841, -2.917], [-9.565, 0.0, -2.277], [-6.377, 0.0, -2.277], [-7.971, 2.761, -2.277], [-3.188, 0.0, -2.277], [-4.783, 2.761, -2.277], [0.0, 0.0, -2.277], [-1.594, 2.761, -2.277], [-9.565, 0.0, -0.32], [-6.377, 0.0, -0.32], [-7.971, 2.761, -0.32], [-3.188, 0.0, -0.32], [-4.783, 2.761, -0.32], [0.0, 0.0, -0.32], [-1.594, 2.761, -0.32], [0.0, 1.841, 0.32], [-7.971, -0.92, 0.32], [-9.565, 1.841, 0.32], [-4.783, -0.92, 0.32], [-6.377, 1.841, 0.32], [-1.594, 4.602, 0.32], [-3.188, 1.841, 0.32], [0.0, 1.841, 2.277], [-7.971, -0.92, 2.277], [-9.565, 1.841, 2.277], [-4.783, -0.92, 2.277], [-6.377, 1.841, 2.277], [-1.594, 4.602, 2.277], [-3.188, 1.841, 2.277], [-9.565, 0.0, 2.917], [-6.377, 0.0, 2.917], [-7.971, 2.761, 2.917], [-3.188, 0.0, 2.917], [-4.783, 2.761, 2.917], [0.0, 0.0, 2.917], [-1.594, 2.761, 2.917], [-9.56, 0.033, 4.884], [-6.362, -0.006, 4.909], [-7.975, 2.774, 4.885], [-3.185, -0.021, 4.865], [-4.786, 2.77, 4.895], [-0.006, 0.008, 4.861], [-1.589, 2.715, 4.783], [-0.004, 1.85, 5.473], [-7.985, -0.91, 5.544], [-9.585, 1.889, 5.547], [-4.748, -0.913, 5.572], [-6.39, 1.848, 5.534], [-1.587, 4.556, 5.535], [-3.164, 1.82, 5.45], [-4.697, 2.694, 8.04], [-3.073, 1.932, 7.386], [-0.081, 2.015, 7.432], [-8.045, -0.866, 7.503], [-4.704, -0.886, 7.618], [-9.656, 2.007, 7.526], [-1.618, 3.282, 7.618], [-7.99, 2.813, 8.298], [-0.039, 0.282, 8.25], [-9.632, 0.143, 8.099], [-6.42, -0.022, 8.139], [-6.369, 1.851, 7.518], [-3.264, 0.28, 8.405], [-1.649, 4.832, 8.968], [-9.978, 0.277, 9.989], [-4.255, 1.59, 9.84], [-6.54, -0.445, 10.017], [-5.927, 3.13, 10.922], [-0.436, 4.345, 10.849], [-10.826, -1.253, 10.714], [-5.244, 0.42, 11.046], [-8.235, 0.327, 11.383], [-2.658, 1.72, 11.563], [-8.874, 3.078, 11.868], [-3.349, 4.45, 11.896], [-10.214, 1.817, 13.619], [-4.657, 3.25, 13.682], [-10.842, -0.94, 13.849], [-5.279, 0.499, 13.909], [-1.937, 4.658, 14.433], [-7.514, 3.298, 14.471], [-8.157, 0.535, 14.602], [-2.508, 1.9, 14.622], [-9.426, -0.759, 16.504], [-3.898, 0.646, 16.485], [-4.464, 3.409, 16.646], [-10.11, 1.991, 16.633], [-1.143, 2.057, 17.309], [-6.753, 0.724, 17.283], [-7.313, 3.507, 17.438], [-1.799, 4.822, 17.446], [-8.715, 2.185, 19.091], [-3.087, 3.53, 19.302], [-3.773, 0.801, 19.421], [-9.308, -0.548, 19.586]]}}, {"contact_face": "(001)", "contact_strains_percent": [0.8, -5.0], "area_angstrom2": 44.0, "formula": "Ga44Ge12N46Y15", "electron_barrier_eV": 0.58, "hole_barrier_eV": 2.57, "interface_energy_J_per_m2": 1.29, "rough_electron_barrier_at_the_opposite_face_eV": 0.68, "depth_of_the_deepest_atom_whose_bonding_differs_from_the_bulks_angstrom": 5.2, "k_mesh": [6, 4, 1], "largest_force_eV_per_angstrom": 0.072, "relaxation_settled": true, "thickest_mixed_layer_angstrom": 0.8, "contact_atoms": 27, "contact_atoms_over_3.6_angstrom_from_the_semiconductors": 19, "structure_from_the_learned_potential": {"lattice_angstrom": [[0.0, 5.523, 0.0], [-7.971, -2.761, 0.0], [3.409, 2.198, 38.951]], "species": ["Y", "Ge", "Y", "Ge", "Ge", "N", "Y", "Y", "Y", "N", "N", "N", "N", "N", "Ga", "Ga", "Ga", "Ga", "Ga", "N", "N", "N", "N", "N", "Ga", "Ga", "Ga", "Ga", "Ga", "N", "N", "N", "N", "N", "Ga", "Ga", "Ga", "Ga", "Ga", "N", "N", "N", "N", "N", "Ga", "Ga", "Ga", "Ga", "Ga", "N", "N", "N", "N", "N", "Ga", "Ga", "Ga", "Ga", "Ga", "N", "N", "N", "N", "N", "Ga", "Ga", "Ga", "Ga", "Ga", "N", "N", "N", "N", "N", "Ga", "Ga", "Ga", "Ga", "Ga", "Ga", "Ga", "N", "N", "N", "N", "Ga", "N", "Ga", "Ga", "N", "Ga", "Ga", "Ga", "N", "N", "N", "Ga", "N", "Y", "Y", "Ge", "Ge", "Y", "Ge", "Y", "Ge", "Ge", "Y", "Y", "Y", "Y", "Ge", "Ge", "Ge", "Ge", "Y", "Y"], "cartesian_positions_angstrom": [[-3.65, 0.377, -15.891], [-6.452, 1.824, -15.764], [-7.689, -0.932, -15.482], [-2.491, 3.143, -15.631], [-5.288, 0.974, -13.7], [-8.072, -1.215, -13.333], [-5.966, -1.776, -12.533], [-2.202, 1.27, -12.604], [-7.879, 0.897, -12.451], [-1.593, 2.739, -10.862], [0.04, 5.425, -10.805], [-6.427, -0.06, -10.775], [-3.138, 0.096, -10.754], [-4.798, 2.846, -10.69], [-1.627, 4.598, -10.072], [-7.985, -1.026, -10.044], [-3.247, 1.921, -9.997], [-6.319, 1.808, -10.019], [-4.71, -0.833, -10.031], [-1.594, 4.591, -8.136], [-0.009, 1.82, -8.121], [-3.186, 1.862, -8.084], [-6.368, 1.83, -8.096], [-4.772, -0.893, -8.099], [-0.002, 5.505, -7.457], [-4.786, 2.781, -7.446], [-6.381, -0.008, -7.453], [-3.175, 0.01, -7.448], [-1.585, 2.763, -7.449], [-6.379, -0.003, -5.515], [-3.183, 0.002, -5.512], [-4.783, 2.765, -5.51], [-0.001, -0.003, -5.519], [-1.589, 2.763, -5.514], [0.002, 1.838, -4.862], [-4.781, -0.917, -4.862], [-6.376, 1.84, -4.864], [-1.592, 4.603, -4.86], [-3.186, 1.845, -4.863], [0.0, 1.841, -2.917], [-4.783, -0.92, -2.917], [-6.377, 1.841, -2.917], [-1.594, 4.602, -2.917], [-3.188, 1.841, -2.917], [-6.377, 0.0, -2.277], [-3.188, 0.0, -2.277], [-4.783, 2.761, -2.277], [0.0, 0.0, -2.277], [-1.594, 2.761, -2.277], [-6.377, 0.0, -0.32], [-3.188, 0.0, -0.32], [-4.783, 2.761, -0.32], [0.0, 0.0, -0.32], [-1.594, 2.761, -0.32], [0.0, 1.841, 0.32], [-4.783, -0.92, 0.32], [-6.377, 1.841, 0.32], [-1.594, 4.602, 0.32], [-3.188, 1.841, 0.32], [0.0, 1.841, 2.277], [-4.783, -0.92, 2.277], [-6.377, 1.841, 2.277], [-1.594, 4.602, 2.277], [-3.188, 1.841, 2.277], [-6.377, 0.0, 2.917], [-3.188, 0.0, 2.917], [-4.783, 2.761, 2.917], [0.0, 0.0, 2.917], [-1.594, 2.761, 2.917], [-6.386, -0.011, 4.902], [-3.233, 0.008, 4.882], [-4.783, 2.743, 4.905], [0.052, 0.021, 4.853], [-1.605, 2.779, 4.896], [-0.018, 1.86, 5.517], [-4.819, -0.956, 5.513], [-6.357, 1.809, 5.53], [-1.582, 4.648, 5.528], [-3.184, 1.855, 5.522], [-3.116, -0.179, 7.756], [-8.223, 2.532, 7.635], [-3.222, 1.736, 7.536], [-4.802, -1.06, 7.546], [-8.015, -1.04, 7.517], [-1.681, 4.476, 8.645], [-1.617, 2.503, 8.335], [-6.449, 1.703, 7.584], [-6.415, -0.187, 8.255], [-4.828, 2.622, 8.259], [-1.616, 2.358, 10.28], [-1.671, 4.336, 10.508], [-8.009, -1.042, 11.205], [-6.478, 1.592, 10.65], [-4.832, 2.481, 10.274], [-6.435, -0.254, 10.272], [-0.049, -0.291, 11.185], [-3.23, 1.644, 11.045], [-3.061, -0.213, 11.413], [-4.904, -1.296, 11.793], [-1.356, -0.141, 13.157], [-2.386, 2.646, 13.281], [-6.969, 2.615, 15.017], [-4.241, 1.327, 15.155], [-3.162, 4.116, 15.193], [-0.122, 2.618, 15.077], [-2.382, 2.506, 17.145], [-6.407, 1.126, 17.126], [-1.244, -0.164, 17.141], [-5.318, -1.559, 17.176], [-4.206, 1.263, 19.131], [-0.189, 2.656, 19.175], [-3.066, -1.41, 19.15], [-7.055, -2.771, 19.191], [-2.452, 2.48, 21.176], [-6.37, 1.138, 21.238], [-1.272, -0.187, 21.163], [-5.257, -1.58, 21.212]]}, "structure_relaxed_in_r2scan": {"lattice_angstrom": [[0.0, 5.523, 0.0], [-7.971, -2.761, 0.0], [3.307, 2.205, 38.86]], "species": ["Y", "Ge", "Y", "Ge", "Ge", "N", "Y", "Y", "Y", "N", "N", "N", "N", "N", "Ga", "Ga", "Ga", "Ga", "Ga", "N", "N", "N", "N", "N", "Ga", "Ga", "Ga", "Ga", "Ga", "N", "N", "N", "N", "N", "Ga", "Ga", "Ga", "Ga", "Ga", "N", "N", "N", "N", "N", "Ga", "Ga", "Ga", "Ga", "Ga", "N", "N", "N", "N", "N", "Ga", "Ga", "Ga", "Ga", "Ga", "N", "N", "N", "N", "N", "Ga", "Ga", "Ga", "Ga", "Ga", "N", "N", "N", "N", "N", "Ga", "Ga", "Ga", "Ga", "Ga", "Ga", "Ga", "N", "N", "N", "N", "Ga", "N", "Ga", "Ga", "N", "Ga", "Ga", "Ga", "N", "N", "N", "Ga", "N", "Y", "Y", "Ge", "Ge", "Y", "Ge", "Y", "Ge", "Ge", "Y", "Y", "Y", "Y", "Ge", "Ge", "Ge", "Ge", "Y", "Y"], "cartesian_positions_angstrom": [[-3.658, 0.329, -15.778], [-6.464, 1.834, -15.603], [-7.731, -0.943, -15.479], [-2.506, 3.087, -15.483], [-5.242, 0.985, -13.586], [-8.052, -1.224, -13.301], [-5.96, -1.756, -12.545], [-2.202, 1.297, -12.63], [-7.886, 0.917, -12.553], [-1.593, 2.744, -10.837], [0.034, 5.424, -10.779], [-6.425, -0.058, -10.745], [-3.141, 0.092, -10.736], [-4.804, 2.845, -10.659], [-1.62, 4.595, -10.083], [-7.988, -1.014, -10.069], [-3.246, 1.916, -10.01], [-6.334, 1.8, -10.034], [-4.72, -0.836, -10.036], [-1.597, 4.59, -8.116], [-0.013, 1.82, -8.11], [-3.187, 1.859, -8.076], [-6.373, 1.829, -8.083], [-4.775, -0.893, -8.083], [-0.005, 5.506, -7.469], [-4.789, 2.779, -7.46], [-6.386, -0.009, -7.462], [-3.177, 0.01, -7.456], [-1.587, 2.762, -7.456], [-6.381, -0.004, -5.507], [-3.184, 0.003, -5.504], [-4.784, 2.765, -5.506], [-0.002, -0.003, -5.513], [-1.591, 2.762, -5.505], [-0.001, 1.837, -4.869], [-4.783, -0.918, -4.871], [-6.378, 1.839, -4.872], [-1.593, 4.602, -4.867], [-3.189, 1.844, -4.87], [0.0, 1.841, -2.917], [-4.783, -0.92, -2.917], [-6.377, 1.841, -2.917], [-1.594, 4.602, -2.917], [-3.188, 1.841, -2.917], [-6.377, 0.0, -2.277], [-3.188, 0.0, -2.277], [-4.783, 2.761, -2.277], [0.0, 0.0, -2.277], [-1.594, 2.761, -2.277], [-6.377, 0.0, -0.32], [-3.188, 0.0, -0.32], [-4.783, 2.761, -0.32], [0.0, 0.0, -0.32], [-1.594, 2.761, -0.32], [0.0, 1.841, 0.32], [-4.783, -0.92, 0.32], [-6.377, 1.841, 0.32], [-1.594, 4.602, 0.32], [-3.188, 1.841, 0.32], [0.0, 1.841, 2.277], [-4.783, -0.92, 2.277], [-6.377, 1.841, 2.277], [-1.594, 4.602, 2.277], [-3.188, 1.841, 2.277], [-6.377, 0.0, 2.917], [-3.188, 0.0, 2.917], [-4.783, 2.761, 2.917], [0.0, 0.0, 2.917], [-1.594, 2.761, 2.917], [-6.384, -0.008, 4.892], [-3.228, 0.008, 4.868], [-4.78, 2.742, 4.894], [0.067, 0.03, 4.824], [-1.601, 2.774, 4.878], [-0.019, 1.856, 5.522], [-4.812, -0.955, 5.515], [-6.363, 1.813, 5.533], [-1.564, 4.65, 5.544], [-3.179, 1.852, 5.53], [-3.121, -0.171, 7.778], [-8.246, 2.535, 7.647], [-3.216, 1.745, 7.539], [-4.801, -1.06, 7.528], [-8.027, -1.031, 7.512], [-1.699, 4.497, 8.678], [-1.615, 2.515, 8.389], [-6.457, 1.706, 7.56], [-6.421, -0.184, 8.255], [-4.838, 2.619, 8.257], [-1.606, 2.364, 10.329], [-1.667, 4.34, 10.538], [-7.977, -1.008, 11.307], [-6.501, 1.586, 10.666], [-4.841, 2.475, 10.246], [-6.437, -0.246, 10.23], [-0.062, -0.297, 11.214], [-3.239, 1.666, 11.075], [-3.079, -0.202, 11.433], [-4.937, -1.294, 11.731], [-1.434, -0.101, 13.17], [-2.594, 2.659, 13.355], [-7.071, 2.624, 15.088], [-4.372, 1.349, 15.23], [-3.29, 4.154, 15.219], [-0.287, 2.638, 15.051], [-2.524, 2.472, 17.184], [-6.581, 1.144, 17.175], [-1.387, -0.171, 17.182], [-5.449, -1.546, 17.237], [-4.355, 1.3, 19.184], [-0.362, 2.689, 19.22], [-3.228, -1.33, 19.201], [-7.217, -2.695, 19.217], [-2.592, 2.502, 21.23], [-6.504, 1.09, 21.256], [-1.411, -0.191, 21.212], [-5.401, -1.588, 21.244]]}}], "notes_on_the_results": {"notes": ["in 1 of its 3 cells the two crystals have mixed, so the interface isn't abrupt: the barrier there is that of the mixed layer found, and not of the contact's own crystal and face, and the interface energy includes the heat of that reaction, as far as this thin cell and short search let it go", "the search could add or remove atoms at the chemical potentials given, as if from a reservoir, and the interface energy includes what that gained; had the two crystals been their only source, with pure elements left over, the same cells would give 1.78 J/m², or less if those elements reacted in turn"]}, "run_times": ["structure search with the learned potential PET-MAD, 4 runs (117 to 173 atoms): 480 to 866 s each on 16 vCPUs (AMD EPYC).", "r²SCAN relaxation in our DFT code, 3 runs (117 to 173 atoms): 397 to 968 s each on 16 vCPUs (AMD EPYC, Intel Xeon).", "r²SCAN single point in our DFT code (173 atoms): 782 s on 16 vCPUs (AMD EPYC).", "r²SCAN single point in our DFT code, 2 runs (117 to 154 atoms): 131 to 133 s each on 16 vCPUs (AMD EPYC)."]}